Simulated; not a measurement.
{"formula": "IrAl", "space_group": "Pm-3m", "property": "relaxed structure and ground state", "method": {"name": "BEEF-vdW", "program": "VASP 6.6.1", "in_general": "The crystal is relaxed with density functional theory in VASP, a plane-wave PAW code, using BEEF-vdW, a nonlocal van der Waals functional that was trained on molecules, solids and surfaces, with spin. DFT starts from a learned potential's guess (PET-MAD or PET-OMat) where that lies near the starting structure, and from the starting structure too where the guess goes far. A few collinear magnetic orders are tried wherever a moment survives, and the relaxation keeps the starting symmetry unless such an order lowers it. All this is at 0 K, for perfectly ordered crystals, without zero-point energy, spin–orbit coupling or a Hubbard U. VASP gives the energies, forces and stresses, and our own optimiser moves the atoms and the cell, with the stress corrected for the finite cutoff."}, "values": {"volume_Å3_per_atom": 13.76, "density_g_per_cm3": 13.22, "formation_energy_eV_per_atom": -0.947, "band_gap_eV": 0.0, "magnetic_order": "none"}, "structure": {"cell": {"a": 3.019}, "sites": [["Ir", "1a", 0, 0, 0], ["Al", "1b", 0.5, 0.5, 0.5]], "relaxed_in": "BEEF-vdW", "starting_structure": "a calculated one from the Open Quantum Materials Database", "before_relaxation": {"space_group": "Pm-3m", "cell": {"a": 2.998}, "sites": [["Ir", "1a", 0, 0, 0], ["Al", "1b", 0.5, 0.5, 0.5]]}}, "notes_on_the_results": {"notes": ["Relaxed IrAl: space group Pm-3m, 2 atoms in the primitive cell, 13.76 Å³ per atom, 13.22 g/cm³", "Neighbours: Ir has 8 Al at 2.61 Å and 6 Ir at 3.02 Å. Al has 8 Ir at 2.61 Å and 6 Al at 3.02 Å.", "Formation energy: −0.947 eV per atom, from fcc Ir (space group Fm-3m) and fcc Al (space group Fm-3m).", "Magnetism: no moments. No lower state came from starting with parallel spins.", "Band gap (BEEF-vdW): none, so it is a metal. Its electrons could fill whole bands, but these overlap the next by at least 1.50 eV. The density of states at the Fermi level, averaged over about 0.1 eV, is 0.22 per eV per atom."]}, "run_times": {"this_calculation": ["The learned potential PET-MAD, first guess at the structure, which DFT may not use (2 atoms): 12 s on 4 vCPUs (AMD EPYC).", "VASP, BEEF-vdW single point, 3 runs (2 atoms, light settings): from 14 s (256 k-points, spin-polarised) to 24 s (1,458 k-points, spin-polarised) on 16 vCPUs (AMD EPYC), summing to 59 s.", "The learned potential PET-OMat, finite-difference Hessian to precondition DFT's relaxation, 2 runs (2 atoms): 10 s each on 4 vCPUs (AMD EPYC).", "VASP, BEEF-vdW relaxation, 2 runs (2 atoms, 3 steps): 57 s (13×13×13 k-mesh) and 70 s (4,000 k-points) on 16 vCPUs (AMD EPYC).", "VASP, BEEF-vdW single point with band energies (2 atoms, 1,458 k-points, bands at 140 k-points): 20 s on 16 vCPUs (AMD EPYC).", "Together these used 57 vCPU-minutes."]}}